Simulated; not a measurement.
{"material": "amorphous SiO₂/largely crystalline HfO₂ with an oxide layer of 50% Ac and 50% P", "family": "dipole layers between amorphous silica and largely crystalline hafnia", "design": {"dopant": "P", "codopant": "Ac", "share": 50}, "added_cations_1e14_per_cm2": {"Ac": 3.63, "P": 3.63}, "method": "Learned potentials made this structure. NEP89 quenched the two films, and PET-MAD relaxed them, and then, with every mass set to 25 u, melted the middle of the stack at 5000 K, held it at 3200 K for 4.5 ps, cooled it to 1400 K in 9 ps and then to 100 K, and relaxed it. r²SCAN at 500 eV (PAW, Γ point, dipole correction) then relaxed it for up to 12 steps, towards 0.12 eV/Å. Atoms tagged 0 stayed where the potentials put them, and those tagged 2 moved as one body. The undoped stacks' and crystalline oxides' values were calculated beforehand in the DFT code, with the same PAW files. A threshold shift is the vacuum step of a blank, which is the same stack with a layer of HfO₂, less this stack's. In trials with P alone, no chain of bonds joined the silica to the hafnia in 3 of 16 cells. The shift of such a cell is that of two separate faces with the oxide between them, and not of a bonded gate stack.", "check_against_measurements": "This method missed its check: for six elements, differences between mean shifts were 0.32 V off, where 0.25 was allowed and predicting no change gives 0.44. That supports a large change's direction, and not its size. The other quantities are unchecked. No measured shift was compared for Ac. No measured shift was compared for P.", "limits": "There is no silicon channel, gate metal or fixed charge, and the layer was put at the interface by hand. The potentials have no explicit long-range electrostatics. PET-MAD's energies favour large dipoles more than r²SCAN's do, so it probably exaggerates differences between layers. The slab's free faces can set its gap. The melt's height is fixed by an assumed volume for each oxide, which the added thickness mostly repeats.", "note": "This is one small glass. Its step scatters from glass to glass by 0.6 to 1.2 V, depending on the layer, so only the mean of many is a prediction. A state's shares are as the DFT code divides it among the atoms, and another division would give other shares.", "zero_of_the_shifts": "The blank only adds HfO₂ to HfO₂, which should shift nothing, yet its vacuum step lies 0.26 ± 0.05 V from that of the stack with no layer, for an unknown cause. So the zero of these shifts is unsure by about that much, and those from the blank were mostly more negative than the measured ones.", "threshold_shift_of_all_cells_V": {"mean": -0.328, "standard_error": 0.091, "cells": 127, "mean_from_the_stack_with_no_layer": -0.067}, "r2SCAN": {"vacuum_step_hafnia_less_silica_eV": -0.432, "slab_gap_eV": 4.412, "highest_filled_state_shares": {"O": 0.95, "Si": 0.0, "Hf": 0.04, "Ac": 0.01, "P": 0.0}, "lowest_empty_state_shares": {"O": 0.69, "Si": 0.17, "Hf": 0.08, "Ac": 0.06, "P": 0.01}, "threshold_shift_V": -0.92, "largest_force_left_eV_per_angstrom": 0.077, "dopants": {"Ac": {"effective_coordination_number": 5.99, "oxygen_bond_angstrom": 2.557, "share_of_its_oxygens_on_Si": 0.17, "share_of_its_oxygens_on_Hf": 0.71}, "P": {"effective_coordination_number": 3.94, "oxygen_bond_angstrom": 1.542, "share_of_its_oxygens_on_Si": 0.06, "share_of_its_oxygens_on_Hf": 0.75}}, "Si_O_Si_bridges": 45, "oxygens_on_one_Si": 6, "O_O_bonds": 0}, "structure_from_the_learned_potentials": {"cell_angstrom": [10.5, 10.5, 30.0], "elements": "O O O O Si O O Si O Si O Si O O O O O Si Si O O Si Si Si O Si O O O Si O O O Si Si O O O Si O Si O O Si O Si O O Si O O O O O Si O O O O O O Si O Si Si O O O Si O O Si O O Hf O O O O O Hf O Hf Hf O O O Hf Hf O Hf Hf O O Hf Hf O O O O O O O O O Hf O O Hf Hf O O O O O O O Hf O O O Hf Hf Hf O Hf Hf O O O Hf O O O Hf O O O Hf O Hf O Hf O O Ac O O O P O O O O O O Ac P O Ac Ac P O O O O O P", "tags": "111010101100111010101010011111110101000001110000000000011001110011110001112212122212112122222111111122121221212212112121112111222212211221112122111111111111111111111111", "positions_angstrom": [[0.49, 4.592, 10.284], [7.849, 7.98, 9.959], [9.766, 2.294, 12.089], [5.884, 2.443, 5.557], [0.641, 1.601, 11.575], [0.564, 1.267, 5.472], [7.04, 2.186, 11.959], [8.22, 1.629, 8.357], [8.965, 5.859, 9.026], [3.098, 3.026, 11.301], [4.979, 0.571, 7.322], [3.121, 4.092, 7.74], [7.187, 7.201, 12.4], [0.677, 9.027, 10.186], [2.832, 4.662, 11.413], [8.508, 2.124, 5.317], [9.222, 9.024, 11.964], [9.2, 8.319, 5.934], [1.666, 8.278, 9.103], [8.0, 7.351, 5.328], [5.635, 0.924, 9.96], [5.835, 0.018, 8.575], [8.388, 7.715, 11.506], [1.862, 1.843, 8.834], [3.276, 1.653, 5.688], [4.469, 7.888, 9.073], [8.503, 1.955, 9.869], [3.1, 4.971, 9.055], [1.604, 6.688, 14.959], [1.969, 5.311, 10.153], [8.385, 4.285, 11.066], [1.594, 6.812, 9.825], [7.012, 6.582, 7.605], [9.523, 5.314, 10.42], [3.934, 6.487, 6.226], [3.16, 8.822, 9.393], [9.583, 1.3, 7.554], [5.411, 6.386, 5.532], [4.66, 1.943, 6.506], [0.157, 7.94, 5.285], [6.974, 6.236, 6.004], [0.736, 0.146, 12.216], [3.079, 2.251, 9.861], [8.425, 2.662, 11.286], [1.915, 0.639, 7.742], [9.534, 1.0, 5.95], [1.792, 3.168, 7.872], [2.84, 7.321, 5.367], [8.152, 7.243, 8.565], [7.395, 0.229, 8.169], [2.162, 9.77, 5.481], [4.149, 7.168, 7.668], [7.429, 4.682, 5.685], [3.195, 5.057, 6.452], [1.643, 8.293, 5.864], [5.068, 0.411, 12.474], [4.847, 6.893, 10.257], [9.048, 9.944, 5.683], [7.467, 2.858, 7.599], [9.562, 6.552, 11.451], [4.671, 2.876, 11.678], [5.624, 1.51, 11.471], [4.41, 3.12, 7.596], [1.981, 0.748, 6.097], [4.777, 0.254, 14.098], [0.696, 1.572, 9.942], [5.64, 8.966, 8.807], [1.922, 2.391, 12.193], [7.337, 3.072, 5.991], [9.196, 7.953, 7.537], [1.437, 8.235, 7.461], [0.332, 9.158, 11.791], [1.244, 9.095, 15.398], [0.851, 5.859, 19.776], [2.236, 0.509, 24.287], [0.484, 6.908, 24.712], [2.553, 3.784, 18.72], [2.24, 9.756, 22.703], [7.457, 0.38, 21.011], [5.737, 9.764, 22.7], [9.235, 0.511, 24.285], [5.736, 7.236, 22.9], [9.529, 0.188, 20.795], [5.736, 0.513, 24.284], [5.815, 3.124, 18.652], [0.342, 8.593, 21.039], [5.736, 1.986, 22.894], [4.863, 7.62, 15.512], [7.487, 8.35, 23.183], [7.487, 4.468, 24.657], [5.736, 5.763, 24.288], [0.488, 3.096, 23.185], [3.988, 4.467, 24.66], [7.492, 3.568, 20.964], [10.029, 7.324, 19.597], [2.477, 2.266, 15.713], [9.814, 7.718, 14.585], [9.993, 7.11, 17.622], [1.461, 0.949, 16.67], [3.388, 1.016, 14.482], [0.486, 4.466, 24.657], [9.237, 7.232, 22.891], [0.921, 0.652, 20.721], [7.489, 6.91, 24.71], [7.165, 8.12, 21.113], [7.487, 3.1, 23.183], [2.236, 7.229, 22.897], [9.028, 9.484, 19.149], [3.985, 8.348, 23.187], [9.479, 4.042, 20.22], [7.487, 9.718, 24.658], [0.485, 9.715, 24.654], [9.121, 1.977, 19.869], [2.236, 1.979, 22.896], [6.704, 7.151, 15.919], [4.005, 8.814, 20.99], [3.984, 6.909, 24.715], [7.034, 1.954, 19.808], [9.238, 1.982, 22.896], [3.837, 5.921, 20.122], [5.256, 0.925, 19.925], [2.437, 4.61, 20.568], [3.986, 3.099, 23.185], [8.683, 7.172, 16.122], [8.635, 5.952, 20.013], [2.136, 9.645, 20.442], [2.236, 5.759, 24.289], [5.736, 4.514, 22.702], [3.986, 1.659, 24.711], [3.988, 9.717, 24.66], [2.186, 9.698, 17.229], [7.485, 1.66, 24.709], [9.234, 9.759, 22.7], [1.444, 8.599, 18.724], [5.863, 9.582, 20.609], [9.237, 4.509, 22.699], [0.486, 1.657, 24.715], [3.811, 3.117, 20.951], [3.9, 2.234, 19.01], [3.992, 2.276, 16.922], [9.236, 5.762, 24.283], [0.619, 3.49, 21.096], [0.487, 8.345, 23.182], [2.239, 4.508, 22.704], [4.413, 6.191, 13.94], [6.585, 2.558, 16.257], [9.088, 5.149, 16.011], [3.598, 8.265, 16.889], [9.017, 2.679, 16.154], [7.829, 9.729, 18.117], [1.097, 8.225, 12.946], [6.576, 9.033, 18.671], [2.959, 0.269, 18.87], [4.246, 5.58, 16.26], [6.004, 0.868, 14.914], [8.287, 9.153, 16.8], [1.963, 5.955, 17.422], [4.326, 4.902, 14.863], [0.795, 3.856, 16.237], [5.674, 5.562, 11.882], [6.129, 5.796, 20.597], [9.788, 3.887, 16.628], [5.633, 4.157, 14.6], [4.684, 9.154, 14.344], [7.515, 0.743, 18.031], [3.112, 4.038, 14.619], [9.695, 4.053, 18.17], [0.86, 7.918, 14.503]]}, "structure_after_r2SCAN": {"cell_angstrom": [10.5, 10.5, 30.0], "elements": "O O O O Si O O Si O Si O Si O O O O O Si Si O O Si Si Si O Si O O O Si O O O Si Si O O O Si O Si O O Si O Si O O Si O O O O O Si O O O O O O Si O Si Si O O O Si O O Si O O Hf O O O O O Hf O Hf Hf O O O Hf Hf O Hf Hf O O Hf Hf O O O O O O O O O Hf O O Hf Hf O O O O O O O Hf O O O Hf Hf Hf O Hf Hf O O O Hf O O O Hf O O O Hf O Hf O Hf O O Ac O O O P O O O O O O Ac P O Ac Ac P O O O O O P", "tags": "111010101100111010101010011111110101000001110000000000011001110011110001112212122212112122222111111122121221212212112121112111222212211221112122111111111111111111111111", "positions_angstrom": [[0.501, 4.618, 10.262], [7.829, 7.962, 9.952], [9.755, 2.271, 12.09], [5.884, 2.443, 5.557], [0.633, 1.602, 11.554], [0.564, 1.267, 5.472], [7.031, 2.187, 11.926], [8.22, 1.629, 8.357], [8.964, 5.85, 9.005], [3.091, 3.034, 11.306], [4.979, 0.571, 7.322], [3.121, 4.092, 7.74], [7.222, 7.221, 12.426], [0.639, 9.079, 10.06], [2.843, 4.663, 11.386], [8.508, 2.124, 5.317], [9.218, 9.08, 11.863], [9.2, 8.319, 5.934], [1.679, 8.292, 9.088], [8.0, 7.351, 5.328], [5.648, 0.995, 9.889], [5.835, 0.018, 8.575], [8.393, 7.739, 11.505], [1.862, 1.843, 8.834], [3.276, 1.653, 5.688], [4.469, 7.895, 9.074], [8.512, 1.976, 9.855], [3.084, 4.991, 9.031], [1.589, 6.608, 14.684], [1.981, 5.336, 10.154], [8.411, 4.287, 11.065], [1.617, 6.843, 9.835], [7.012, 6.582, 7.605], [9.537, 5.329, 10.408], [3.934, 6.487, 6.226], [3.167, 8.846, 9.374], [9.583, 1.3, 7.554], [5.411, 6.386, 5.532], [4.66, 1.943, 6.506], [0.157, 7.94, 5.285], [6.974, 6.236, 6.004], [0.767, 0.136, 12.148], [3.069, 2.249, 9.862], [8.43, 2.663, 11.282], [1.915, 0.639, 7.742], [9.534, 1.0, 5.95], [1.792, 3.168, 7.872], [2.84, 7.321, 5.367], [8.152, 7.243, 8.565], [7.395, 0.229, 8.169], [2.162, 9.77, 5.481], [4.149, 7.168, 7.668], [7.429, 4.682, 5.685], [3.195, 5.057, 6.452], [1.643, 8.293, 5.864], [5.026, 0.344, 12.304], [4.842, 6.875, 10.219], [9.048, 9.944, 5.683], [7.467, 2.858, 7.599], [9.571, 6.583, 11.408], [4.666, 2.866, 11.65], [5.613, 1.513, 11.422], [4.41, 3.12, 7.596], [1.981, 0.748, 6.097], [4.693, 0.124, 13.913], [0.678, 1.599, 9.921], [5.643, 8.971, 8.799], [1.896, 2.408, 12.179], [7.337, 3.072, 5.991], [9.196, 7.953, 7.537], [1.437, 8.235, 7.461], [0.326, 9.176, 11.67], [1.223, 9.024, 15.118], [0.615, 5.768, 19.5], [2.215, 0.489, 23.872], [0.462, 6.888, 24.296], [2.384, 3.611, 18.383], [2.218, 9.736, 22.288], [7.426, 0.358, 20.614], [5.716, 9.743, 22.285], [9.214, 0.49, 23.87], [5.715, 7.216, 22.485], [9.498, 0.194, 20.378], [5.715, 0.493, 23.869], [5.768, 3.13, 18.295], [0.305, 8.529, 20.644], [5.715, 1.966, 22.479], [4.828, 7.512, 15.278], [7.466, 8.33, 22.768], [7.466, 4.448, 24.242], [5.715, 5.742, 23.873], [0.466, 3.076, 22.77], [3.966, 4.447, 24.245], [7.446, 3.542, 20.574], [9.817, 7.278, 19.287], [2.37, 2.214, 15.41], [9.812, 7.659, 14.265], [9.86, 7.073, 17.322], [1.371, 0.911, 16.383], [3.278, 0.847, 14.261], [0.465, 4.446, 24.242], [9.216, 7.211, 22.476], [0.9, 0.587, 20.328], [7.468, 6.89, 24.295], [7.167, 8.104, 20.683], [7.466, 3.08, 22.768], [2.215, 7.208, 22.482], [8.977, 9.475, 18.742], [3.964, 8.328, 22.772], [9.443, 4.041, 19.805], [7.465, 9.698, 24.243], [0.464, 9.695, 24.239], [9.086, 1.969, 19.47], [2.215, 1.959, 22.481], [6.654, 7.018, 15.742], [3.99, 8.748, 20.589], [3.963, 6.888, 24.3], [6.995, 1.933, 19.426], [9.216, 1.962, 22.481], [3.565, 5.89, 19.447], [5.217, 0.909, 19.562], [2.319, 4.513, 20.172], [3.964, 3.079, 22.77], [8.639, 7.125, 15.784], [8.439, 5.883, 19.58], [2.098, 9.568, 20.05], [2.215, 5.739, 23.874], [5.714, 4.494, 22.287], [3.964, 1.639, 24.296], [3.966, 9.697, 24.245], [2.173, 9.668, 16.89], [7.464, 1.64, 24.294], [9.213, 9.739, 22.285], [1.396, 8.554, 18.33], [5.837, 9.553, 20.197], [9.216, 4.488, 22.284], [0.465, 1.637, 24.3], [3.838, 3.183, 20.56], [3.86, 2.198, 18.621], [3.929, 2.248, 16.571], [9.215, 5.742, 23.868], [0.563, 3.41, 20.702], [0.466, 8.325, 22.767], [2.217, 4.488, 22.289], [4.301, 6.164, 13.679], [6.554, 2.545, 15.906], [9.1, 5.126, 15.594], [3.559, 8.158, 16.626], [9.001, 2.657, 15.709], [7.792, 9.732, 17.694], [1.136, 8.166, 12.693], [6.524, 9.056, 18.242], [2.958, 0.203, 18.519], [4.2, 5.445, 15.973], [5.903, 0.737, 14.742], [8.246, 9.143, 16.383], [1.966, 5.989, 17.223], [4.244, 4.844, 14.548], [0.784, 3.793, 15.858], [5.775, 5.504, 11.791], [5.955, 5.68, 20.107], [9.774, 3.849, 16.213], [5.58, 4.164, 14.21], [4.633, 9.02, 14.09], [7.499, 0.751, 17.636], [3.078, 3.942, 14.26], [9.649, 4.024, 17.752], [0.855, 7.838, 14.237]]}, "run_times": ["melt and quench of 2 cells with the learned potential PET-MAD, 64 runs (168 atoms): 2,144 to 7,727 s each on 4 vCPUs (AMD EPYC, Intel Xeon).", "r²SCAN relaxation, 127 runs (168 atoms): 392 to 2,006 s each on 16 vCPUs (AMD EPYC, Intel Xeon).", "HSE06 single point, 4 runs (168 atoms): 931 to 1,715 s each on 16 vCPUs (AMD EPYC, Intel Xeon)."]}